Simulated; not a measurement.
{"material": "amorphous AlN", "defect": "interstitial Co", "method": "These results are calculated by density functional theory, in the hybrid HSE06 unless a key names another functional. The film is modelled by 6 periodic cells, with no surface, which were chosen from 12 for a low energy and a wide gap. First the learned potential PET-MAD-S 1.6 quenched them from the melt at about 100 K/ps, with springs to keep hot anions from pairing. r²SCAN then aged each by keeping whichever of over 100 local disturbances lowered it, and r²SCAN+rVV10 relaxed it to zero stress. Plain r²SCAN then relaxed its atoms once more. Each site is a random hollow of a cell. The film only relaxes about the defect, and isn't melted or annealed with it, so an impurity that was there during growth may be bonded otherwise. The search can move the defect by a bond or more, and to another place at each charge. Our plane-wave PAW DFT code relaxed each charge at fixed volume and spin, first in r²SCAN (500 eV) from distorted starts and from the neighbouring charges' structures, and then in HSE06 (450 eV) from the best of those, and at some sites also from the bond that two holes make in the cell with nothing added, at the k-point (¼, ¼, ¼), with Γ too for the band edges. Spin–orbit coupling and zero-point motion are left out. Charged cells have Kumagai and Oba's correction, and vertical levels that of Gake et al., both in our own code, with the film's dielectric constants from perturbation theory in r²SCAN, at Γ in one to three of its cells. A carrier that is trapped away from the defect gets a point charge of its own, even in a neutral cell. Where such a neutral has one pair and no spin, the defect's point charge is shifted by the dipole of the ions' moves. With a distant carrier the correction is rough, and can be off by more than the error stated below.", "known_error": "In our tests, mostly on vacancies, H and main-group guests in oxides and nitrides, a site's thermodynamic level in HSE06 moved by 0.05 eV in VASP at the same structures (root mean square), by 0.2 in a cell four times as large, and by 0.2 with 60% more starts, which moved a mean of six sites by 0.1. Most hardly moved, and a few by 1 eV or more. Those starts moved HSE06's vertical levels by 0.4 eV, and formation energies in both HSE06 and r²SCAN by 0.2, apart from two sites in Si₃N₄. Where we compared them, HSE06's gaps of such cells lay from about 1.5 eV under measured ones (SiO₂ and AlN) to about 1 over (Nb₂O₅), so whether a level near an edge is in a real film's gap isn't settled.", "check_against_measurements": "We found no measured level of an identified defect in an amorphous nitride. In HSE06, eleven vertical levels in amorphous oxides were 0.9 eV from measured absorption, photoemission and detrapping energies (root mean square), which misses our bar of 0.6, though an absorption also has the attraction that these leave out. The error in a change was 1.2 eV, against 2.1 for predicting none. HSE06's thermodynamic levels in two silicate glasses failed against redox potentials in melts: under 80% of pairs were in order, and changes were worse than predicting none. A melt compensates each charge and these cells don't, and the errors follow the defect's charge, by about 1 eV for each unit.", "definitions": "A level is the Fermi level at which two relaxed charges are equal in energy, whatever barrier lies between them. A vertical level keeps the atoms of its first charge, and has no attraction between electron and hole. Each method's edges are its own highest filled and lowest empty levels of the same cell with nothing added. They can be tail states, and they and the film's own traps can lie on the miscoordinated atoms that a fast quench leaves. U is the level at which a charge gains an electron less that at which it loses one. It is given only at sites where every carrier is on or beside the defect, and the spin on the Co changes in both steps with no bond between anions made or broken, so its mean needn't be the difference of the mean levels. A carrier counts as spread if under about half of it lies in a sphere of 15 atoms' volume. So small a cell can't hold a shallow, hydrogen-like state. A state with no unpaired electron is spin-restricted. Each method has its own state of each charge, which is the lowest that it found before any correction, except that one with a spread carrier has to be 0.7 eV lower to count, and one with a carrier trapped elsewhere 0.5 eV. Charges that weren't tried can be lower, as the film itself can trap further carriers. A bond is any contact within 0.45 Å of the covalent radii's sum that no third atom bridges at over 80°. But two cations, or two anions, that have two N or O neighbours in common count as bonded only if they share a filled orbital near the gap. Formation energies have the Fermi level at the method's own valence edge, and exchange atoms with fcc Co. They leave out what the glass itself gained, where undoing the defect shows a gain. If the Co held all the change, its formal valence would be the charge. An atom's spin or share is that in its Voronoi cell. Where a state lists contacts between the film's cations, two that have an N or O neighbour in common appear only if they share a filled orbital near the gap. A real bond can be missing from that list.", "charges_tried": ["+3", "+2", "+1", "0"], "charges_left_out_as_too_large_for_the_cell": ["+4"], "site": "2 of 6", "place_angstrom": [1.54, 3.18, 5.5], "the_host_cells_atoms_by_number_of_bonds_in_r2scan": {"Al": {"4": 53, "5": 1}, "N": {"3": 3, "4": 47, "5": 4}}, "structure_before_relaxing_made_from_the_r2scan_host": {"lattice_angstrom": [[10.742, 0.172, 0.075], [0.171, 10.471, 0.019], [0.075, 0.019, 10.5]], "positions_angstrom": {"Al1": [9.69, 9.72, 7.01], "Al2": [7.96, 9.55, 8.85], "Al3": [1.44, 8.72, 1.85], "Al4": [10.16, 3.33, 4.6], "Al5": [1.28, 1.57, 2.38], "Al6": [2.78, 4.2, 3.59], "Al7": [6.83, 9.28, 5.99], "Al8": [10.4, 0.65, 5.07], "Al9": [3.72, 4.51, 6.25], "Al10": [6.94, 7.58, 0.32], "Al11": [4.84, 2.05, 5.24], "Al12": [8.0, 5.12, 9.97], "Al13": [9.15, 7.67, 5.15], "Al14": [3.3, 7.26, 6.69], "Al15": [6.4, 3.87, 7.47], "Al16": [8.23, 5.8, 2.76], "Al17": [6.17, 9.57, 2.76], "Al18": [10.28, 2.61, 10.4], "Al19": [5.05, 0.64, 0.09], "Al20": [1.23, 2.84, 7.43], "Al21": [0.98, 8.17, 5.29], "Al22": [10.29, 7.04, 7.98], "Al23": [7.89, 0.33, 0.85], "Al24": [9.66, 4.16, 7.92], "Al25": [7.35, 6.65, 7.87], "Al26": [6.03, 6.6, 5.17], "Al27": [0.75, 3.98, 2.06], "Al28": [9.0, 8.18, 1.91], "Al29": [2.38, 1.64, 5.2], "Al30": [8.74, 3.0, 1.98], "Al31": [2.7, 0.1, 10.37], "Al32": [10.61, 9.78, 9.91], "Al33": [7.98, 2.14, 9.49], "Al34": [5.94, 2.25, 2.35], "Al35": [1.61, 10.34, 7.5], "Al36": [5.25, 5.43, 2.08], "Al37": [3.67, 3.27, 0.72], "Al38": [10.5, 6.81, 0.25], "Al39": [5.08, 8.67, 8.66], "Al40": [6.81, 4.18, 4.36], "Al41": [0.39, 6.34, 3.15], "Al42": [6.09, 0.75, 7.74], "Al43": [3.8, 10.45, 2.84], "Al44": [4.26, 8.19, 0.99], "Al45": [1.86, 4.78, 9.13], "Al46": [0.87, 5.23, 5.67], "Al47": [8.82, 1.64, 6.78], "Al48": [7.56, 1.15, 4.05], "Al49": [3.49, 7.35, 3.75], "Al50": [4.03, 9.53, 5.79], "Al51": [2.53, 5.95, 1.22], "Al52": [3.65, 2.29, 8.17], "Al53": [4.74, 5.85, 9.6], "Al54": [2.29, 7.85, 9.4], "N55": [0.79, 4.61, 3.87], "N56": [3.53, 5.72, 2.81], "N57": [0.39, 3.41, 9.02], "N58": [9.34, 7.14, 3.39], "N59": [7.48, 7.48, 6.11], "N60": [5.32, 9.75, 7.14], "N61": [4.55, 7.74, 5.32], "N62": [1.57, 7.81, 3.53], "N63": [0.93, 6.51, 9.1], "N64": [2.83, 3.93, 7.79], "N65": [2.39, 3.09, 2.1], "N66": [3.68, 1.76, 9.99], "N67": [10.7, 3.88, 6.39], "N68": [8.13, 2.98, 7.82], "N69": [7.93, 10.48, 7.16], "N70": [1.64, 9.71, 9.27], "N71": [3.88, 7.24, 8.48], "N72": [10.51, 8.65, 0.97], "N73": [5.34, 3.69, 1.46], "N74": [2.52, 7.71, 0.72], "N75": [2.37, 1.4, 7.1], "N76": [3.26, 4.91, 10.36], "N77": [5.11, 0.66, 1.93], "N78": [10.51, 0.79, 7.04], "N79": [9.68, 8.77, 8.57], "N80": [5.3, 2.29, 7.2], "N81": [2.29, 8.91, 6.43], "N82": [6.5, 5.85, 3.45], "N83": [7.02, 9.94, 4.32], "N84": [5.84, 4.86, 5.97], "N85": [10.11, 9.33, 5.25], "N86": [6.37, 5.2, 8.84], "N87": [0.86, 1.57, 4.19], "N88": [4.47, 8.69, 2.73], "N89": [8.46, 3.47, 0.13], "N90": [6.22, 2.47, 4.19], "N91": [2.58, 5.88, 5.79], "N92": [8.96, 5.8, 8.41], "N93": [6.87, 8.1, 9.02], "N94": [9.37, 0.86, 10.11], "N95": [3.4, 3.2, 4.99], "N96": [10.62, 6.93, 6.13], "N97": [10.56, 2.64, 1.69], "N98": [3.75, 0.51, 4.64], "N99": [8.46, 6.46, 0.81], "N100": [8.97, 1.82, 4.99], "N101": [5.36, 6.72, 0.66], "N102": [0.66, 5.66, 1.41], "N103": [6.74, 0.72, 9.64], "N104": [7.73, 1.5, 2.19], "N105": [7.48, 9.09, 1.38], "N106": [2.2, 10.48, 1.74], "N107": [8.65, 4.13, 3.47], "N108": [4.48, 9.54, 10.19], "Co109": [1.54, 3.18, 5.5]}}, "gap_in_hse06_ev": 3.49, "gap_in_r2scan_ev": 2.74, "levels": [{"charges": "+3/+2", "above_valence_edge_in_hse06_ev": -0.3, "below_conduction_edge_in_hse06_ev": 3.79, "above_valence_edge_in_r2scan_ev": -0.42, "notes_on_hse06": ["Here it lies below the valence edge, so charge +3 is at best metastable."]}, {"charges": "+2/+1", "above_valence_edge_in_hse06_ev": 1.16, "below_conduction_edge_in_hse06_ev": 2.33, "above_valence_edge_in_r2scan_ev": 0.51}, {"charges": "+1/0", "above_valence_edge_in_hse06_ev": 3.17, "below_conduction_edge_in_hse06_ev": 0.32, "above_valence_edge_in_r2scan_ev": 2.3}], "vertical_levels": [{"from_charge": "+3", "to_charge": "+2", "above_valence_edge_in_hse06_ev": 0.96, "below_conduction_edge_in_hse06_ev": 2.53}, {"from_charge": "+2", "to_charge": "+1", "above_valence_edge_in_hse06_ev": 1.99, "below_conduction_edge_in_hse06_ev": 1.5}, {"from_charge": "+1", "to_charge": "+2", "above_valence_edge_in_hse06_ev": 0.39, "below_conduction_edge_in_hse06_ev": 3.1}, {"from_charge": "0", "to_charge": "+1", "above_valence_edge_in_hse06_ev": 2.09, "below_conduction_edge_in_hse06_ev": 1.4}], "u_by_charge_in_hse06_ev": {"+2": 1.47, "+1": 2.01}, "states_in_hse06": [{"charge": "+3", "unpaired_electrons": 2, "carriers": "on or beside the defect", "formation_energy_in_r2scan_ev": 1.45, "correction_included_in_hse06_ev": 2.31, "bonds_of_the_added_Co": "N at 1.82, N at 2.01, N at 2.02, N at 2.11, N at 2.25 Å", "atoms_with_most_spin": [{"atom": "Co109", "spin": 1.98}, {"atom": "N91", "spin": -0.23, "from_the_added_atom_angstrom": 2.0, "bonds": "Al at 1.88, Al at 1.89, Al at 1.91, Co at 2.01 Å"}, {"atom": "N95", "spin": 0.14, "from_the_added_atom_angstrom": 2.0, "bonds": "Al at 1.89, Al at 1.93, Al at 1.94, Al at 1.95, Co at 2.02 Å"}], "other_minima": [{"uncorrected_energy_over_this_in_hse06_ev": -0.35, "unpaired_electrons": 4, "carriers": "some trapped elsewhere in the film"}, {"uncorrected_energy_over_this_in_hse06_ev": -0.12, "unpaired_electrons": 2, "carriers": "some trapped elsewhere in the film"}, {"uncorrected_energy_over_this_in_hse06_ev": 0.51, "unpaired_electrons": 0}], "unpaired_electrons_tried_in_either_method": [0, 2, 4], "starts": {"HSE06": 4, "r²SCAN": 21}, "largest_force_ev_per_angstrom": 0.014, "relaxed_positions_of_atoms_that_moved_over_0.15_angstrom": {"Al9": [4.16, 4.64, 6.16], "Al20": [0.57, 2.2, 7.52], "Al46": [0.7, 5.31, 5.6], "Al47": [8.65, 1.64, 6.73], "N61": [4.43, 7.55, 5.33], "N64": [3.28, 4.12, 7.87], "N75": [2.28, 1.54, 7.13], "N84": [6.0, 4.87, 5.95], "N91": [2.51, 5.6, 6.03], "Co109": [2.09, 3.7, 6.55]}}, {"charge": "+2", "unpaired_electrons": 3, "carriers": "on or beside the defect", "lowest_of_the_charges_tried_at_fermi_levels": "below 1.16 eV", "formation_energy_in_r2scan_ev": 1.04, "correction_included_in_hse06_ev": 1.18, "bonds_of_the_added_Co": "N at 1.90, N at 1.96, N at 1.99, N at 2.38 Å", "atoms_with_most_spin": [{"atom": "Co109", "spin": 2.49}, {"atom": "N87", "spin": 0.11, "from_the_added_atom_angstrom": 2.0, "bonds": "Al at 1.81, Al at 1.83, Al at 1.86, Co at 1.99 Å"}], "other_minima": [{"uncorrected_energy_over_this_in_hse06_ev": 0.43, "unpaired_electrons": 3}], "unpaired_electrons_tried_in_either_method": [1, 3], "starts": {"HSE06": 2, "r²SCAN": 17}, "largest_force_ev_per_angstrom": 0.03, "relaxed_positions_of_atoms_that_moved_over_0.15_angstrom": {"Al4": [9.71, 3.64, 4.69], "Al6": [3.67, 3.89, 3.15], "Al29": [2.52, 1.3, 5.32], "Al36": [5.26, 5.59, 2.08], "Al46": [0.77, 5.33, 5.73], "N55": [0.37, 4.66, 3.92], "N73": [5.07, 3.68, 1.83], "N87": [1.09, 1.35, 4.18], "N98": [3.92, 0.4, 4.66], "N107": [8.44, 4.18, 3.43], "Co109": [1.57, 3.27, 4.38]}}, {"charge": "+1", "unpaired_electrons": 2, "carriers": "on or beside the defect", "lowest_of_the_charges_tried_at_fermi_levels": "above 1.16 eV and below 3.17 eV", "formation_energy_in_r2scan_ev": 1.54, "correction_included_in_hse06_ev": 0.38, "bonds_of_the_added_Co": "N at 1.94, N at 2.05, N at 2.12, Al at 2.47 Å", "atoms_with_most_spin": [{"atom": "Co109", "spin": 1.85}], "unpaired_electrons_tried_in_either_method": [0, 2, 4], "starts": {"HSE06": 1, "r²SCAN": 13}, "largest_force_ev_per_angstrom": 0.038, "relaxed_positions_of_atoms_that_moved_over_0.15_angstrom": {"Al4": [9.75, 3.62, 4.66], "Al6": [3.6, 3.88, 3.17], "Al29": [2.52, 1.35, 5.27], "Al46": [0.77, 5.35, 5.7], "N55": [0.33, 4.73, 3.92], "N73": [5.05, 3.67, 1.85], "N87": [1.12, 1.2, 4.15], "N95": [3.47, 3.12, 4.9], "N98": [3.94, 0.41, 4.67], "N107": [8.42, 4.17, 3.42], "Co109": [1.47, 3.27, 4.5]}}, {"charge": "0", "unpaired_electrons": 1, "carriers": "on or beside the defect", "lowest_of_the_charges_tried_at_fermi_levels": "above 3.17 eV", "formation_energy_in_r2scan_ev": 3.85, "bonds_of_the_added_Co": "N at 2.01, N at 2.04, Al at 2.22, N at 2.27, N at 2.28 Å", "atoms_with_most_spin": [{"atom": "Co109", "spin": 1.18}], "other_minima": [{"uncorrected_energy_over_this_in_hse06_ev": -0.11, "unpaired_electrons": 3, "carriers": "some trapped elsewhere in the film"}, {"uncorrected_energy_over_this_in_hse06_ev": 0.23, "unpaired_electrons": 1}], "unpaired_electrons_tried_in_either_method": [1, 3], "starts": {"HSE06": 3, "r²SCAN": 12}, "largest_force_ev_per_angstrom": 0.041, "relaxed_positions_of_atoms_that_moved_over_0.15_angstrom": {"Al4": [9.77, 3.6, 4.61], "Al6": [3.52, 3.88, 3.2], "Al9": [3.6, 4.49, 6.14], "Al20": [1.19, 2.73, 7.31], "Al27": [0.72, 3.98, 2.26], "Al29": [2.53, 1.4, 5.28], "N55": [0.4, 4.78, 3.94], "N73": [5.04, 3.68, 1.85], "N87": [1.17, 1.08, 4.13], "N98": [3.96, 0.44, 4.68], "N107": [8.44, 4.17, 3.4], "Co109": [1.22, 3.07, 4.61]}}]}